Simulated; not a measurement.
{"material": "amorphous Si₅₉Al₃₁Ca₁₀ oxide", "nominal_atomic_percent": {"Al": 11.29, "Ca": 3.64, "O": 63.57, "Si": 21.49}, "how_its_cells_were_made": "The learned potential PET-MAD-S 1.6 cooled 6 melts of about 101 atoms (starting temperature 3900 to 4400 K) at 85 to 97 K/ps, with its pressure corrected to DFT's, to 45% of their starting temperature, and then to 300 K in a few ps. VASP, in r²SCAN+rVV10 without spin, then relaxed each glass's atoms and volume at 0 K. Springs kept the hot anions from pairing. So fast a quench leaves more disorder than a real glass has, and the composition may really crystallise or unmix.", "cell": "Number 4 of 6. One cell's values scatter about the glass's.", "atoms_in_the_cell": {"Al": 12, "Ca": 4, "O": 66, "Si": 22}, "structure": {"method": "A learned potential's quench, last relaxed in r²SCAN+rVV10 by our DFT code.", "cubic_cell_side_angstrom": 11.274, "positions_angstrom": {"Al": [[0.18, 7.66, 7.09], [8.97, 8.72, 5.05], [2.12, 2.1, 1.23], [7.23, 3.08, 8.2], [10.53, 10.14, 8.94], [6.16, 2.79, 5.17], [0.19, 0.53, 3.23], [4.65, 1.53, 7.44], [11.09, 0.99, 0.26], [3.87, 10.22, 0.98], [5.35, 9.67, 3.12], [4.24, 1.2, 3.41]], "Ca": [[7.83, 0.04, 7.42], [5.5, 9.2, 9.06], [8.12, 1.03, 3.57], [10.12, 6.74, 11.27]], "O": [[0.9, 0.75, 1.65], [8.87, 9.19, 0.98], [10.53, 4.92, 1.3], [4.41, 10.57, 10.63], [3.33, 2.52, 6.97], [4.94, 9.56, 4.77], [9.86, 8.49, 9.16], [2.55, 6.12, 9.31], [6.24, 2.19, 6.91], [9.42, 1.39, 0.12], [6.55, 8.7, 11.24], [7.39, 8.12, 5.15], [0.77, 9.2, 7.95], [10.25, 4.08, 5.26], [4.5, 11.06, 2.35], [9.03, 10.99, 9.42], [2.81, 6.56, 1.5], [9.74, 8.12, 6.63], [5.02, 4.06, 5.22], [9.72, 8.5, 3.51], [1.23, 8.16, 10.46], [3.99, 4.84, 2.95], [1.49, 5.58, 3.58], [5.51, 6.44, 0.84], [1.93, 4.67, 5.99], [4.48, 8.65, 1.9], [5.01, 11.07, 7.0], [11.27, 2.22, 3.63], [3.83, 7.89, 10.86], [1.5, 3.84, 8.36], [3.58, 0.56, 4.89], [9.97, 10.99, 2.56], [6.01, 6.97, 9.5], [6.08, 6.5, 6.86], [10.39, 11.0, 7.37], [8.56, 3.61, 7.22], [3.19, 8.59, 8.59], [5.91, 1.55, 3.96], [3.52, 6.37, 5.01], [0.22, 6.29, 8.14], [8.03, 6.4, 11.2], [11.22, 8.81, 1.36], [2.23, 9.88, 0.92], [9.77, 1.49, 5.54], [6.93, 9.98, 2.42], [2.82, 1.31, 11.11], [1.07, 7.22, 5.69], [1.88, 4.13, 1.33], [4.64, 1.44, 9.15], [0.25, 10.94, 4.78], [0.47, 5.09, 10.4], [0.81, 2.38, 6.23], [8.26, 6.57, 8.26], [6.48, 4.54, 8.71], [7.53, 9.14, 7.95], [8.17, 5.66, 5.49], [2.52, 11.1, 8.83], [2.8, 9.86, 6.39], [0.14, 10.62, 10.59], [8.88, 10.48, 5.34], [7.27, 11.21, 0.07], [0.54, 2.61, 0.1], [5.93, 6.26, 4.16], [7.81, 3.16, 4.73], [7.6, 1.78, 9.33], [3.16, 2.18, 2.57]], "Si": [[1.17, 5.3, 8.95], [0.92, 9.42, 0.21], [4.11, 10.57, 5.7], [6.71, 6.05, 8.31], [8.75, 8.1, 8.04], [2.3, 9.79, 7.9], [3.58, 0.55, 9.94], [6.63, 7.02, 11.07], [1.93, 6.01, 5.11], [7.38, 9.8, 0.87], [6.88, 6.65, 5.42], [10.93, 2.63, 5.14], [1.97, 3.32, 6.88], [0.37, 4.19, 0.5], [4.61, 5.34, 4.37], [4.16, 7.29, 1.06], [10.31, 11.22, 5.79], [8.69, 4.14, 5.71], [9.93, 9.39, 2.22], [2.64, 7.63, 9.81], [8.33, 0.78, 10.39], [2.52, 5.22, 2.39]]}}, "density": {"method": "The volume that VASP's r²SCAN+rVV10 gave after the learned potential's quench.", "known_error": "It was 4% from the measured density (root mean square) in 45 oxide glasses and dense films.", "g_per_cm3": 2.5}, "thermal_conductivity": {"method": "Calculated by the harmonic theory of Allen and Feldman, in r²SCAN+rVV10 without spin, by our plane-wave PAW DFT code. That relaxed the cell's atoms again at its volume, to 0.003 eV/Å, and found its force constants by perturbation theory, at 500 eV and Γ. They were interpolated to 4×4×4 wavevectors, with the long-ranged forces of the Born charges. A mode's diffusivity sums its couplings to the others by the heat flux, and we gave that sum's delta function a Gaussian's standard deviation of 1.4 meV, which is four spacings of the lower half of the modes. The modes have Bose–Einstein statistics, and the structure is frozen at every temperature. Anharmonicity, the long free paths of sound waves, any electrons' heat and a film's interfaces are left out.", "known_error": "It usually reads low, and it failed its check on films. For about 55 bulk oxide glasses at room temperature, it gave a median 0.8 of the measured value, and 0.65 to 1.1 for eight in ten. About a quarter of those were measured as diffusivities, which we multiplied by our own heat capacities. For 19 oxide and nitride films the median was 0.8 too, but that range was 0.5 to 1.6, and it predicted the changes between one laboratory's films no better than assuming none. In–Zn and In–Ga–Zn oxides read 0.45 to 0.75, and no oxide of Hf or Zr could be checked. Other temperatures are nearly unchecked, and the cold values can be much lower still, as Si₃N₄'s was at 100 K.", "at_300_k_w_per_m_k": 0.876, "along_x_y_and_z_at_300_k_w_per_m_k": [0.818, 0.818, 0.992], "by_temperature_w_per_m_k": {"100 K": 0.419, "150 K": 0.595, "200 K": 0.719, "250 K": 0.809, "300 K": 0.876, "400 K": 0.966, "500 K": 1.02, "600 K": 1.06}}, "dielectric_response": {"method": "Perturbation theory in r²SCAN+rVV10 by our DFT code, on a shifted 2×2×2 mesh, with the ions' part from the harmonic modes at Γ. One soft mode can dominate that part in a cell.", "known_error": "These weren't themselves checked against measurements. In 356 oxide cells both constants were a median 2% above those of a method in VASP, whose static constant erred by about 25% against measured oxides. That one was 1.6 to 1.8 times too high for five of nine films with much La or Zr, and only 0.4 to 0.6 of the four highest measured constants, those of Nb₂O₅, SrTa₂O₆, LaLuO₃ and a bismuth borate.", "electronic_dielectric_constant": 2.37, "static_dielectric_constant": 6.04, "mean_born_charges_e": {"Al": 2.67, "Ca": 2.34, "O": -1.66, "Si": 3.09}}, "run_times": ["r²SCAN+rVV10 relaxation, perturbation theory with a field and Allen–Feldman sums in our DFT code (104 atoms): 425 s on 16 vCPUs (AMD EPYC)."]}